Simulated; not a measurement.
{"formula": "Rb2PdBr6", "space_group": "Fm-3m", "property": "electric field gradients and quadrupole couplings", "method": {"name": "r²SCAN+rVV10", "program": "dft", "known_error": "In our tests on 74 crystals, 83 quadrupole couplings of various elements lay typically 10% from the measured ones, and within 25% four times in five, though small ones can be far off."}, "notes": ["The gradients are for atoms at rest. Vzz is the tensor's principal value of largest size. A coupling is the size of eQVzz/h, for the isotope's tabulated quadrupole moment Q (Stone, IAEA, INDC(NDS)-0833, 2021)."], "caution": "The crystal's structure or ground state is in some doubt; see the notes after the results.", "values": {"sites": {"Rb": {"Vzz_1e21_V_per_m2": 0.0}, "Pd": {"Vzz_1e21_V_per_m2": 0.0}, "Br": {"Vzz_1e21_V_per_m2": 55.1, "asymmetry": 0.0, "Vzz_axis": "along ⟨100⟩ (towards a neighbouring Pd)", "isotope": "79Br", "quadrupole_coupling_size_MHz": 412, "highest_NQR_line_MHz": 206}}}, "structure": {"cell": {"a": 10.308}, "sites": [["Rb", "8c", 0.25, 0.25, 0.25], ["Pd", "4a", 0, 0, 0], ["Br", "24e", 0.241, 0, 0]], "relaxed_in": "r²SCAN+rVV10", "starting_structure": "a calculated one from the Materials Project"}, "ground_state": {"method": "r²SCAN+rVV10", "program": "dft", "energy_above_hull_meV_per_atom": 0, "magnetic_order": "none"}, "notes_on_the_results": {"notes": ["Among the atoms of Br, Vzz lies along 3 different directions.", "By Löwdin's projections, Br's p orbital along the axis of Vzz holds 1.48 electrons, and the two across it 1.96 each on average. These counts move charge from anions to cations, so they compare only between sites with like neighbours, and to about 0.03 electron. In our tests such counts followed large changes of a gradient, but not always those of about 10%.", "The remaining notes are on the crystal's structure and ground state.", "In our tests on compounds of Rh, Ir, Pd, Pt or Au with oxygen or a halogen, so narrow a gap in r²SCAN+rVV10 was typically 45 to 65% narrower than HSE06's, which may itself be too wide."]}, "run_times": {"this_property": ["r²SCAN+rVV10 single point with electric field gradients (9 atoms, 5×5×5 k-mesh): 10 s on 4 vCPUs (AMD EPYC).", "r²SCAN+rVV10 single point (9 atoms, 5×5×5 k-mesh): 9 s on 4 vCPUs (AMD EPYC).", "Together these used 76 vCPU-seconds."]}}